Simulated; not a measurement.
{"material": "amorphous SiO₂/largely crystalline HfO₂ with an oxide layer of 75% Ge and 25% Be", "family": "dipole layers between amorphous silica and largely crystalline hafnia", "design": {"dopant": "Ge", "codopant": "Be", "share": 25}, "added_cations_1e14_per_cm2": {"Be": 1.81, "Ge": 5.44}, "method": "Learned potentials made this structure. NEP89 quenched the two films, and PET-MAD relaxed them, and then, with every mass set to 25 u, melted the middle of the stack at 5000 K, held it at 3200 K for 4.5 ps, cooled it to 1400 K in 9 ps and then to 100 K, and relaxed it. r²SCAN at 500 eV (PAW, Γ point, dipole correction) then relaxed it for up to 12 steps, towards 0.12 eV/Å. Atoms tagged 0 stayed where the potentials put them, and those tagged 2 moved as one body. The undoped stacks' and crystalline oxides' values were calculated beforehand in the DFT code, with the same PAW files. A threshold shift is the vacuum step of a blank, which is the same stack with a layer of HfO₂, less this stack's.", "check_against_measurements": "This method missed its check: for six elements, differences between mean shifts were 0.32 V off, where 0.25 was allowed and predicting no change gives 0.44. That supports a large change's direction, and not its size. The other quantities are unchecked. No measured shift was compared for Be. No measured shift was compared for Ge.", "limits": "There is no silicon channel, gate metal or fixed charge, and the layer was put at the interface by hand. The potentials have no explicit long-range electrostatics. PET-MAD's energies favour large dipoles more than r²SCAN's do, so it probably exaggerates differences between layers. The slab's free faces can set its gap. The melt's height is fixed by an assumed volume for each oxide, which the added thickness mostly repeats.", "note": "This is one small glass. Its step scatters from glass to glass by 0.6 to 1.2 V, depending on the layer, so only the mean of many is a prediction. A state's shares are as the DFT code divides it among the atoms, and another division would give other shares.", "zero_of_the_shifts": "The blank only adds HfO₂ to HfO₂, which should shift nothing, yet its vacuum step lies 0.26 ± 0.05 V from that of the stack with no layer, for an unknown cause. So the zero of these shifts is unsure by about that much, and those from the blank were mostly more negative than the measured ones. This layer's mean shift is negative from the blank and positive from the stack with no layer, so the calculation doesn't show which way it moves a threshold.", "threshold_shift_of_all_cells_V": {"mean": -0.013, "standard_error": 0.083, "cells": 125, "mean_from_the_stack_with_no_layer": 0.26}, "r2SCAN": {"vacuum_step_hafnia_less_silica_eV": -1.696, "slab_gap_eV": 3.315, "highest_filled_state_shares": {"O": 0.94, "Si": 0.06, "Hf": 0.0, "Be": 0.0, "Ge": 0.0}, "lowest_empty_state_shares": {"O": 0.53, "Si": 0.01, "Hf": 0.29, "Be": 0.0, "Ge": 0.17}, "threshold_shift_V": -0.095, "largest_force_left_eV_per_angstrom": 0.113, "dopants": {"Be": {"effective_coordination_number": 3.48, "oxygen_bond_angstrom": 1.61, "share_of_its_oxygens_on_Si": 0.33, "share_of_its_oxygens_on_Hf": 0.67}, "Ge": {"effective_coordination_number": 3.98, "oxygen_bond_angstrom": 1.752, "share_of_its_oxygens_on_Si": 0.2, "share_of_its_oxygens_on_Hf": 0.55}}, "Si_O_Si_bridges": 43, "oxygens_on_one_Si": 11, "O_O_bonds": 0}, "structure_from_the_learned_potentials": {"cell_angstrom": [10.5, 10.5, 29.0], "elements": "O O Si O Si O Si O O O O Si O Si O O Si O O O O O O Si O O O O Si O O O Si Si Si O O Si O O Si O Si O O Si Si O O Si O Si Si O Si Si O O O O O O O O O O O Si O O Si Si Hf O O Hf O Hf Hf O O O O O O Hf O Hf O O O O O Hf Hf O Hf Hf O O Hf Hf O O Hf Hf Hf O O Hf O Hf O O O O O O Hf Hf O O O Hf O Hf O O O O O O O O O O O O Hf O O O Hf Hf O O Be O O Ge Ge O Be O Ge O O Ge O O Ge O O Ge O O", "tags": "1110001100010010101011111100111101111010010011000101000010111001101101012222221122122222112122221221112112112121112222121212112111211111211211211111111111111111111111", "positions_angstrom": [[7.174, 2.931, 10.444], [1.935, 6.396, 9.559], [9.516, 7.867, 10.563], [10.055, 2.446, 9.097], [4.059, 4.326, 6.147], [10.076, 6.903, 7.939], [3.919, 6.225, 12.629], [5.86, 8.241, 15.025], [9.13, 8.247, 6.06], [6.52, 6.773, 7.902], [8.006, 0.011, 5.992], [4.718, 8.841, 11.058], [5.602, 4.932, 6.081], [1.937, 6.441, 5.839], [0.322, 8.277, 9.746], [5.473, 0.71, 6.73], [9.488, 5.083, 12.152], [7.048, 4.171, 8.134], [10.312, 10.424, 15.774], [9.766, 10.467, 7.845], [9.204, 0.511, 10.331], [5.579, 8.036, 9.98], [4.107, 10.152, 10.182], [4.001, 1.16, 9.503], [5.362, 1.922, 9.001], [0.031, 4.836, 13.365], [3.003, 5.303, 5.301], [2.064, 6.485, 7.465], [8.946, 0.049, 11.827], [8.309, 6.037, 13.305], [0.733, 4.48, 8.165], [5.394, 5.789, 13.149], [3.913, 1.186, 6.574], [10.137, 4.764, 14.944], [6.146, 3.333, 9.27], [5.661, 9.41, 12.275], [7.669, 1.015, 12.234], [9.46, 9.825, 6.355], [9.675, 6.461, 11.327], [7.665, 1.368, 8.187], [1.809, 9.397, 6.097], [8.178, 7.711, 9.657], [6.841, 5.403, 7.079], [6.835, 9.361, 8.106], [8.979, 8.943, 11.714], [0.366, 3.728, 9.554], [6.793, 7.977, 8.961], [0.389, 10.054, 5.572], [3.007, 0.001, 5.864], [5.406, 2.178, 14.486], [3.948, 2.685, 5.855], [2.232, 5.127, 8.549], [1.074, 7.456, 8.3], [0.328, 6.162, 5.534], [9.141, 1.09, 8.862], [9.542, 6.713, 6.412], [3.876, 2.57, 14.705], [3.537, 4.511, 7.628], [3.345, 4.823, 11.943], [6.002, 2.844, 12.997], [10.215, 4.15, 10.926], [3.166, 1.264, 8.019], [1.465, 8.93, 7.66], [2.194, 3.873, 9.808], [4.942, 4.236, 9.979], [2.218, 7.992, 5.335], [9.954, 0.381, 13.058], [7.309, 2.556, 11.99], [8.254, 5.712, 6.299], [3.563, 2.116, 10.798], [6.946, 0.243, 7.236], [3.573, 3.761, 10.752], [9.875, 8.84, 23.261], [2.871, 2.343, 21.692], [8.12, 4.747, 23.688], [8.123, 0.933, 22.173], [9.869, 2.345, 21.69], [4.622, 0.933, 22.176], [2.722, 3.546, 16.097], [8.057, 1.189, 20.066], [2.871, 7.591, 21.676], [1.123, 9.985, 23.693], [5.311, 9.111, 19.427], [8.126, 9.989, 23.694], [9.873, 5.063, 21.873], [6.373, 8.842, 23.265], [6.371, 10.318, 21.884], [1.124, 6.178, 22.156], [10.202, 0.029, 18.31], [9.066, 2.198, 17.485], [4.619, 9.988, 23.699], [0.59, 6.226, 19.912], [9.878, 7.591, 21.673], [2.873, 3.596, 23.274], [6.372, 3.599, 23.269], [8.12, 2.303, 23.645], [2.953, 1.75, 19.304], [9.871, 3.597, 23.272], [9.874, 10.317, 21.878], [4.667, 6.53, 20.037], [3.301, 8.602, 19.833], [6.906, 4.769, 13.953], [4.624, 2.301, 23.649], [6.46, 2.159, 18.153], [6.66, 0.112, 19.002], [1.123, 0.932, 22.172], [1.319, 9.118, 17.703], [4.155, 4.793, 16.566], [1.123, 7.542, 23.632], [9.94, 1.794, 19.497], [1.123, 4.741, 23.69], [6.562, 7.368, 19.359], [2.966, 6.622, 13.913], [2.75, 7.522, 18.353], [6.373, 5.064, 21.868], [8.126, 7.549, 23.627], [6.368, 2.344, 21.689], [2.874, 5.061, 21.876], [3.77, 5.68, 18.261], [8.123, 6.182, 22.154], [3.541, 9.5, 13.939], [4.624, 4.745, 23.69], [0.308, 3.488, 19.328], [2.872, 8.84, 23.264], [1.21, 1.144, 20.124], [7.622, 3.715, 17.018], [1.118, 2.298, 23.646], [2.56, 2.177, 17.467], [7.903, 9.015, 19.567], [8.237, 3.824, 12.48], [6.375, 7.594, 21.675], [4.034, 3.754, 19.334], [1.919, 4.989, 17.771], [5.299, 7.05, 17.636], [1.104, 8.828, 19.81], [6.739, 4.654, 18.619], [4.626, 7.548, 23.627], [2.893, 10.246, 18.645], [5.886, 3.216, 19.704], [2.873, 10.316, 21.88], [8.731, 3.97, 15.215], [4.843, 1.222, 19.988], [4.623, 6.18, 22.155], [9.748, 7.968, 19.665], [0.896, 8.581, 13.579], [6.4, 3.064, 15.432], [9.311, 6.7, 16.956], [8.233, 6.499, 20.079], [7.806, 7.412, 17.364], [9.112, 0.461, 16.963], [5.277, 9.527, 13.989], [8.725, 8.547, 14.458], [8.985, 7.067, 14.268], [3.844, 7.599, 11.704], [6.423, 7.199, 16.309], [10.31, 7.739, 17.72], [9.808, 6.343, 15.411], [0.38, 5.057, 18.622], [9.399, 5.192, 17.656], [7.501, 10.372, 17.171], [10.085, 9.558, 14.208], [6.801, 5.582, 15.776], [5.772, 0.604, 14.546], [2.411, 8.23, 14.362], [2.097, 8.523, 16.023], [0.889, 3.993, 15.568]]}, "structure_after_r2SCAN": {"cell_angstrom": [10.5, 10.5, 29.0], "elements": "O O Si O Si O Si O O O O Si O Si O O Si O O O O O O Si O O O O Si O O O Si Si Si O O Si O O Si O Si O O Si Si O O Si O Si Si O Si Si O O O O O O O O O O O Si O O Si Si Hf O O Hf O Hf Hf O O O O O O Hf O Hf O O O O O Hf Hf O Hf Hf O O Hf Hf O O Hf Hf Hf O O Hf O Hf O O O O O O Hf Hf O O O Hf O Hf O O O O O O O O O O O O Hf O O O Hf Hf O O Be O O Ge Ge O Be O Ge O O Ge O O Ge O O Ge O O", "tags": "1110001100010010101011111100111101111010010011000101000010111001101101012222221122122222112122221221112112112121112222121212112111211111211211211111111111111111111111", "positions_angstrom": [[7.212, 2.971, 10.461], [1.95, 6.419, 9.558], [9.541, 7.896, 10.54], [10.055, 2.446, 9.097], [4.059, 4.326, 6.147], [10.076, 6.903, 7.939], [4.037, 6.284, 12.639], [6.058, 8.397, 15.004], [9.13, 8.247, 6.06], [6.52, 6.773, 7.902], [8.006, 0.011, 5.992], [4.786, 8.907, 11.067], [5.602, 4.932, 6.081], [1.937, 6.441, 5.839], [0.341, 8.306, 9.72], [5.473, 0.71, 6.73], [9.624, 5.131, 12.128], [7.048, 4.171, 8.134], [10.596, 10.603, 15.698], [9.766, 10.467, 7.845], [9.202, 0.487, 10.312], [5.585, 8.05, 9.983], [4.156, 10.204, 10.199], [4.015, 1.2, 9.507], [5.375, 1.961, 9.006], [0.212, 4.96, 13.316], [3.003, 5.303, 5.301], [2.064, 6.485, 7.465], [9.034, 0.074, 11.831], [8.483, 6.158, 13.304], [0.766, 4.464, 8.167], [5.533, 5.871, 13.12], [3.913, 1.186, 6.574], [10.394, 4.956, 14.912], [6.171, 3.356, 9.286], [5.795, 9.497, 12.23], [7.815, 1.107, 12.281], [9.46, 9.825, 6.355], [9.725, 6.459, 11.229], [7.665, 1.368, 8.187], [1.809, 9.397, 6.097], [8.177, 7.754, 9.674], [6.841, 5.403, 7.079], [6.835, 9.361, 8.106], [9.059, 8.962, 11.732], [0.414, 3.704, 9.551], [6.793, 7.977, 8.961], [0.389, 10.054, 5.572], [3.007, 0.001, 5.864], [5.621, 2.324, 14.515], [3.948, 2.685, 5.855], [2.253, 5.142, 8.553], [1.074, 7.456, 8.3], [0.328, 6.162, 5.534], [9.141, 1.09, 8.862], [9.542, 6.713, 6.412], [4.113, 2.773, 14.766], [3.537, 4.511, 7.628], [3.445, 4.883, 11.96], [6.146, 2.954, 13.01], [10.311, 4.13, 10.94], [3.166, 1.264, 8.019], [1.465, 8.93, 7.66], [2.233, 3.909, 9.827], [4.978, 4.274, 9.979], [2.218, 7.992, 5.335], [10.128, 0.437, 12.975], [7.434, 2.639, 12.003], [8.254, 5.712, 6.299], [3.596, 2.161, 10.808], [6.946, 0.243, 7.236], [3.618, 3.806, 10.768], [10.296, 9.119, 23.255], [3.292, 2.622, 21.686], [8.541, 5.026, 23.681], [8.544, 1.211, 22.166], [10.29, 2.624, 21.683], [5.043, 1.211, 22.169], [2.997, 3.815, 16.121], [8.459, 1.45, 20.056], [3.292, 7.869, 21.67], [1.544, 10.263, 23.687], [5.711, 9.346, 19.391], [8.547, 10.268, 23.687], [10.294, 5.342, 21.867], [6.794, 9.12, 23.259], [6.792, 10.596, 21.877], [1.545, 6.457, 22.149], [10.613, 0.268, 18.258], [9.435, 2.413, 17.441], [5.04, 10.267, 23.692], [0.984, 6.498, 19.901], [10.299, 7.87, 21.667], [3.294, 3.875, 23.268], [6.793, 3.878, 23.263], [8.542, 2.582, 23.638], [3.367, 1.955, 19.267], [10.292, 3.876, 23.265], [10.295, 10.596, 21.871], [5.066, 6.784, 20.028], [3.711, 8.841, 19.808], [7.069, 4.919, 13.942], [5.045, 2.58, 23.643], [6.844, 2.406, 18.144], [7.053, 0.353, 19.004], [1.544, 1.21, 22.165], [1.708, 9.334, 17.68], [4.481, 5.016, 16.568], [1.544, 7.821, 23.625], [10.333, 2.039, 19.463], [1.544, 5.02, 23.683], [6.962, 7.609, 19.322], [3.132, 6.682, 13.957], [3.13, 7.756, 18.35], [6.794, 5.343, 21.861], [8.546, 7.827, 23.62], [6.789, 2.622, 21.682], [3.296, 5.34, 21.869], [4.135, 5.901, 18.261], [8.544, 6.46, 22.147], [3.716, 9.614, 13.894], [5.045, 5.024, 23.683], [0.499, 3.801, 19.338], [3.293, 9.118, 23.257], [1.619, 1.445, 20.106], [7.943, 3.914, 16.989], [1.539, 2.577, 23.64], [2.857, 2.43, 17.482], [8.301, 9.27, 19.541], [8.362, 3.916, 12.483], [6.796, 7.873, 21.668], [4.438, 3.976, 19.319], [2.266, 5.21, 17.804], [5.658, 7.256, 17.635], [1.505, 9.094, 19.795], [7.123, 4.896, 18.616], [5.047, 7.826, 23.62], [3.309, 10.479, 18.611], [6.291, 3.466, 19.702], [3.294, 10.594, 21.874], [9.01, 4.141, 15.216], [5.274, 1.464, 19.987], [5.044, 6.459, 22.148], [10.153, 8.245, 19.664], [1.096, 8.674, 13.568], [6.666, 3.206, 15.421], [9.642, 6.949, 16.916], [8.639, 6.766, 20.069], [8.138, 7.645, 17.3], [9.478, 0.678, 16.937], [5.45, 9.66, 13.952], [8.92, 8.695, 14.453], [9.179, 7.21, 14.233], [3.918, 7.683, 11.758], [6.736, 7.402, 16.272], [10.658, 7.988, 17.705], [10.075, 6.542, 15.348], [0.703, 5.344, 18.607], [9.748, 5.47, 17.618], [7.868, 10.603, 17.172], [10.302, 9.676, 14.185], [7.081, 5.771, 15.748], [5.921, 0.736, 14.547], [2.617, 8.323, 14.339], [2.388, 8.65, 16.004], [1.18, 4.257, 15.544]]}, "run_times": ["melt and quench of 2 cells with the learned potential PET-MAD, 64 runs (166 atoms): 2,776 to 7,722 s each on 4 vCPUs (AMD EPYC, Intel Xeon).", "r²SCAN relaxation, 128 runs (166 atoms): 108 to 814 s each on 16 vCPUs (AMD EPYC, Intel Xeon).", "HSE06 single point, 4 runs (166 atoms): 473 to 689 s each on 16 vCPUs (AMD EPYC)."]}